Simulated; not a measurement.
{"formula": "ZrMnRh2", "space_group": "P4/mmm", "property": "surface energy and work function", "of": {"face": "(1 1 1)", "termination": "ZrMnRh2, with ZrMnRh2 at 2.27 Å beneath it as cut"}, "method": {"name": "r²SCAN on a slab", "program": "dft", "known_error": "In our r²SCAN tests on four faces of Fe and Ni, work functions were 0.25 to 1.0 eV too low, and Fe's mean surface energy matched measurement; other magnets' are untested."}, "notes": ["The slab was started in the crystal's magnetic order, and no other was tried at the face.", "The surface stress is rough: in our test on one face of a metal, it went from 0.8 to 1.9 N/m with the mesh and the thickness.", "The moments are sizes, for each element's outermost atoms, however deep those lie. Each is within a sphere whose radius is about 0.4 of its atom's shortest bond, so a change in that bond at the face changes the value by that alone.", "The slab is bare and stoichiometric. A learned potential (PET-OMat) chose its cut and starting positions, from which r²SCAN relaxed it. A reconstruction may have been missed, and no other thickness was tried.", "The remaining notes are on the crystal's structure and ground state.", "r²SCAN can give a metal moments that are too large, or that the real one lacks, and can choose the wrong order."], "structure": {"cell": {"a": 4.306, "c": 3.405}, "sites": [["Zr", "1a", 0, 0, 0], ["Mn", "1c", 0.5, 0.5, 0], ["Rh", "2e", 0, 0.5, 0.5]], "relaxed_in": "r²SCAN", "starting_structure": "a calculated one from the Open Quantum Materials Database", "slab": {"atoms": 20, "thickness_A": 11.3, "surface_cell": {"a": 5.49, "b": 5.49, "gamma": 67.4}}}, "values": {"surface_energy_J_per_m2": 1.96, "work_function_eV": 4.46, "tensile_surface_stress_averaged_over_directions_N_per_m": 2.1, "outer_atoms_move_out_from_slab_middle_A": {"Zr": 0.01, "Mn": 0.02, "Rh": -0.15}, "moment_within_spheres_of_topmost_atoms_μB": {"Mn": 4.21, "Rh": 0.27}, "their_moment_within_spheres_in_the_crystal_μB": {"Mn": 4.08, "Rh": 0.37}}, "ground_state": {"method": "r²SCAN", "program": "dft", "energy_above_hull_meV_per_atom": 0, "magnetic_order": "ferromagnetic"}, "notes_on_the_results": {"notes": ["The cut breaks 14.4 Mn–Rh (2.74 Å), 14.4 Zr–Rh (2.74 Å), 7.2 Rh–Rh (3.04 Å), 7.2 Zr–Mn (3.04 Å) and 3.6 Zr–Zr (3.40 Å) bonds per nm², for the two new faces together."]}, "run_times": {"this_property": ["The learned potential PET-OMat, first guess at the structure, which DFT may not use (4 atoms): 8 s on 4 vCPUs (AMD EPYC).", "The learned potential PET-OMat, screening and relaxations of candidate slabs, 3 runs (at most 96 atoms): from 35 s (1 face) to 2.4 min (13 faces) on 16 vCPUs (AMD EPYC), summing to 3.7 min.", "r²SCAN relaxation in a fixed cell, 5 runs (spin-polarised, cell with vacuum, 5 steps): from 46 s (12 atoms, 99 k-points) to 2.3 min (24 atoms, 45 k-points) on 16 vCPUs (Intel Xeon), summing to 6.8 min.", "r²SCAN single point, 7 runs (spin-polarised): from 16 s (8 atoms, 1,820 k-points) to 1.7 min (24 atoms, 91 k-points, cell with vacuum) on 16 vCPUs, summing to 6.2 min.", "r²SCAN single point, 3 runs (4 atoms, spin-polarised): from 34 s (3,380 k-points) to 77 s (2,900 k-points) on 4 vCPUs (Intel Xeon), summing to 2.8 min.", "Together these used 4.6 vCPU-hours.", "These runs were for 5 cuts of its faces together."]}}